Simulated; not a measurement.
{"formula": "ZrTi3In3", "space_group": "P6_3/m", "property": "magnetic ground state among collinear orders", "method": {"name": "r²SCAN", "program": "dft", "known_error": "On metals with no moment on V to Ni or in an f shell in our tests, it told rightly whether a magnet has a net moment or is an antiferromagnet in 4 of 7, gave moments to 7 of 18 that have no magnetic order, and made weak magnets' moments several times too large. Its competing phases and elements may have used any of our builds. Put on one zero, their energies agreed within 0.13 meV per atom in nine of ten, but about one magnetic run in fifty ended in another state."}, "notes": ["The moments are spins alone, and a site's is that within a sphere whose radius is about 0.4 of its atom's shortest bond.", "r²SCAN can give a metal moments that are too large, or that the real one lacks, and can choose the wrong order."], "caution": "Some of these results are doubtful; see the notes after them.", "values": {"magnetic_order": "ferrimagnetic", "kind_of_order_is_decided_in_this_method": false, "net_moment_μB_per_formula_unit": 0.34, "magnetisation_T": 0.028, "site_moments_μB": {"Ti": [0.89, -0.13, -0.46]}, "spin_polarisation_at_fermi_level_percent": -12, "list_of_orders": [{"order": "the ground state's order (spins opposed in all of the Ti–Ti pairs at 2.94 Å and none at 5.38 Å)", "energy_meV_per_magnetic_atom": -15.5}, {"order": "spins opposed in 2/3 of the Ti–Ti pairs at 2.94 Å and 1/3 at 5.38 Å", "energy_meV_per_magnetic_atom": -11.8}, {"order": "spins opposed in 2/3 of the Ti–Ti pairs at 2.94 Å and all at 5.38 Å", "energy_meV_per_magnetic_atom": -10.8}, {"order": "parallel spins (0.2 μB on Zr)", "energy_meV_per_magnetic_atom": 0}]}, "structure": {"cell": {"a": 8.205, "c": 4.801}, "sites": [["Zr", "2c", "1/3", "2/3", 0.25], ["Ti", "6h", 0.0197, 0.2183, 0.25], ["In", "6h", 0.4497, 0.3707, 0.25]], "relaxed_in": "r²SCAN", "starting_structure": "a calculated one from the Alexandria database"}, "ground_state": {"method": "r²SCAN", "program": "dft", "energy_above_hull_meV_per_atom": 93}, "notes_on_the_results": {"notes": ["By their coarse meshes of k-points, the list's energies can be several meV off.", "The polarisation is averaged over about 0.1 eV, and is negative since it favours the minority spin.", "The magnetic order is undecided, since the lowest states are too close to rank with confidence. One of them has opposed spins and no net moment, and the values are for another. Spins are opposed in all of the Ti–Ti pairs at 2.95 Å and in all at 2.97 Å.", "This is the lowest state found from 31 collinear starts. The list's distances and energies, per magnetic atom, are from rougher runs with fewer k-points, on the structure relaxed from parallel spins. With the two compared states relaxed and with the full k-points, this state lies 17.3 meV per magnetic atom below parallel spins. The list leaves out further states, from −7.1 up. The atoms that count as magnetic here are 2/3 of the Ti.", "In its magnetic order, a distortion shifts atoms by up to 0.02 Å, which is averaged out in the structure that is given."]}}